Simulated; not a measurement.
{"property": "formation energy and charge levels of a defect in a 2D semiconductor or insulator", "host": "monolayer SnSe₂ (1T)", "formula": "SnSe2", "defect": "the atoms of NH₂ on a site of Se", "symbol": "NH₂_Se", "series": ["Groups on a site of Se, in monolayer SnSe₂, with what is put in changing", "Monolayers with NH₂ on the site of an anion, with the host changing"], "method": "Plane-wave PAW DFT in our DFT code, on a free-standing monolayer that repeats only in its plane, with no symmetry and no vibrations. r²SCAN+rVV10 made 70 rough relaxations in a cell of 36 sites at one k-point, from different sites, remade bonds, random moves and net spins, and from the lowest neutral shapes among 120 relaxations in a learned potential. The search had no starts from the learned potential PET-MAD. In 3,051 other cases its starts gave a neutral form over 0.1 eV (4% of a typical gap) below the other first starts' in 1.0%, and such a form of another defect in 2.4%. That test covered only neutral states. r²SCAN+rVV10 relaxed the lowest few at each charge in the main cell of 108 sites at Γ, and HSE06, which has no dispersion here, relaxed the lowest few of those, and each charge's shape at the next. r²SCAN+rVV10 also tried HSE06's lowest. rev-vdW-DF2 relaxed only r²SCAN+rVV10's lowest, or failing that HSE06's. Each of these three functionals has its own lattice, which is held. Forces were brought under 0.025 eV/Å. The charges from −2 to +2 were tried. The screened hybrid is a single point on HSE06's structure. It is r²SCAN with a share of exact exchange that follows the sheet's calculated screening, from 10% at short range to 100% at long range. Spin–orbit coupling is only in the values that name it, which are single points with any moment along the normal. Each listed charge's lowest state in the main cell was tested by our DFT code's search for lower electronic states. A charged cell is corrected to a lone defect by our own form of the dielectric-slab correction (after Komsa and others, Phys. Rev. X 4, 031044), with r²SCAN+rVV10's static polarisabilities and the far atoms' potentials. VASP 6.6.1 repeated r²SCAN+rVV10's structures as single points.", "lab_check_and_known_error": "This kind missed its lab check for levels, sites and ionisation energies, and passed it for the type of doping. The levels were measured by tunnelling in Mo and W dichalcogenides on substrates, while these sheets are free, and are themselves uncertain by 0.1 to 0.35 eV. With spin–orbit shifts added, HSE06's one-electron levels missed 21 measured depths by 0.30 eV on average (14% of the gap, against a mark of 10%), mostly by being shallower, and ordered 87% of clearly different pairs rightly. Its charge transition levels missed 12 by 0.29 eV (15%), the screened hybrid's by 0.27 (14%), and both ordered only 55% rightly. HSE06 had the measured type of doping in 24 of 26 cases, and the site, shape or spin in 10 of 14, some of them measured on thicker crystals, and two hosts' ionisation energies missed by 3% on average. Before doubtful measurements were set aside those were 25 of 29, 10 of 15 and, for three hosts, 6%. No formation energy was checked against a measurement. In r²SCAN+rVV10, and mostly in Mo and W dichalcogenides, a cell about twice as large moved formation energies and levels by 0.02 eV on average (under 1% of the mean energy or gap), though a shallow carrier's can move by 0.2. In that functional VASP repeated 49 formation energies to 0.02 eV on average (0.7% of their mean size), and 99 levels to under 0.01 eV (0.3% of the gap). In 59 cases from across this kind, a search with three times the starts found an HSE06 state that was over 0.1 eV lower (4% of a typical gap) at 10 of 195 charges, by up to 0.85 eV, though at none in a Mo or W dichalcogenide.", "definitions": "A defect counts as named while its guests stay near their sites and no other atom leaves its own by most of a bond. Other defects of the same atoms, such as swaps, weren't searched in full. Charge transition levels are thermodynamic, between the lowest shapes and spins found at each charge, and include the weakly screened energy of charging a sheet in vacuum. Of the band gaps, only the screened hybrid's and G₀W₀'s have that energy too, so a level just beyond another method's edge (a negative depth) can be inside a free sheet's gap. The screened hybrid's depths can be a few tenths of an eV too large, as its gap is mostly wider than G₀W₀'s and lacks spin–orbit coupling. A substrate or a dielectric would narrow the gap, and make donors and acceptors shallower. A carrier spreads over the cell if its mean weight on the outer half of the atoms is over 60% of that on all. A charge that is only such a carrier isn't counted, and a method that doesn't hold a charge has no value for its levels. A defect that is positive at mid-gap acts as a donor, and one that is negative as an acceptor, while a neutral one may still be a deep trap. There two charges are given where a level lies within 0.1 eV, and a neutral defect's spread carrier counts as given up. The screening length is 2π times the in-plane polarisability. One-electron levels are Kohn–Sham eigenvalues above that method's valence band, aligned by the far atoms with no charge correction. They're among the ten bands on either side of the last filled one, less those that spread over the cell. Without spin or spin–orbit coupling each holds two electrons. HSE06's solid reservoirs have r²SCAN+rVV10's cells, which are scaled to its own minimum unless they hold layers, chains or molecules. In a limit that is rich in one of the host's elements, the monolayer sets the other's, and no further compound is considered. A method in which the monolayer is unstable against its elements has no such limits. Heights count from the bent sheet, and nearest atoms are in Å from the defect's middle, with z along the normal. Moments are Hirshfeld's. A small v is a vacancy.", "notes": ["At the charge +2, r²SCAN+rVV10 didn't hold a further hole at the defect.", "At the charge -1, HSE06 didn't hold a further electron at the defect.", "At the charge -2, r²SCAN+rVV10 didn't hold a further electron at the defect."], "host_values": {"lattice_constants_Å": {"HSE06": [3.823], "r²SCAN+rVV10": [3.815], "rev-vdW-DF2": [3.848]}, "bonds_in_HSE06_Å": {"Sn–Se": [2.7]}, "band_gap_eV": {"HSE06": 1.52, "screened hybrid": 2.36, "r²SCAN+rVV10": 1.1, "rev-vdW-DF2": 0.71, "r²SCAN+rVV10 with spin–orbit coupling": 1.08, "G₀W₀ from r²SCAN, on HSE06's structure": 2.19}, "valence_band_from_the_vacuum_eV": {"HSE06": -6.58, "screened hybrid": -7.05, "r²SCAN+rVV10": -6.34, "rev-vdW-DF2": -6.17, "r²SCAN+rVV10 with spin–orbit coupling": -6.29}, "static_screening_length_in_r²SCAN+rVV10_Å": 57.8, "carriers_trapped_by_the_perfect_sheet": {"about": "In the same cells and methods, the sheet with no defect was searched for a pair of holes or of electrons that traps itself, from joined atoms and broken bonds, and in HSE06 for a single carrier, from a few distortions. A positive depth means that they are lower trapped than in the band, and a negative one that the state is metastable. No barrier to trapping was calculated, and none of this was checked against a measurement.", "states": [{"carriers": "two holes", "structure_in_HSE06": "Of the host's atoms, these have drawn together: Se–Se from 3.82 to 2.39 Å. Of the host's atoms, these have drawn apart: Se–Sn from 2.70 to 3.85 Å (×2). The sheet bends by 0.2 Å across the cell.", "transition": "(+2/0)", "above_the_valence_band_eV": {"HSE06": -0.08, "screened hybrid": 0.24, "r²SCAN+rVV10": -0.44}}]}, "formation_energy_eV_per_formula_unit": {"HSE06": -1.22, "r²SCAN+rVV10": -1.11, "rev-vdW-DF2": -0.81}}, "formation_energy_when_neutral_eV": {"caution": "Some of these results are doubtful; see the notes after them.", "from N₂ gas, H₂ gas and solid Se (P3_121)": {"HSE06": 0.2, "r²SCAN+rVV10": -0.06, "rev-vdW-DF2": -0.22, "r²SCAN+rVV10 in VASP": -0.07}, "on the two limits": "They are lower bounds, since a guest's own compounds with the host's elements may form first, which can raise them by several eV.", "Sn-rich, with N from N₂ gas and H from H₂ gas": {"HSE06": -0.41, "r²SCAN+rVV10": -0.62, "rev-vdW-DF2": -0.62}, "Se-rich, with N from N₂ gas and H from H₂ gas": {"HSE06": 0.2, "r²SCAN+rVV10": -0.06, "rev-vdW-DF2": -0.22}, "notes_on_the_results": {"caution": ["A carrier spreads over the cell, so this value depends on the cell's size. In r²SCAN+rVV10 it moves by +0.21 eV from Γ to the zone's boundary."]}}, "charge_with_the_Fermi_level_at_mid_gap": {"HSE06": "+1", "screened hybrid": "+1", "r²SCAN+rVV10": "+1", "rev-vdW-DF2": "+1"}, "charges_stable_within_the_gap": {"HSE06": [1, 0], "screened hybrid": [1, 0]}, "charge_transition_levels": [{"transition": "(+1/0)", "caution": "Some of these results are doubtful; see the notes after them.", "from_the_vacuum_eV": {"HSE06": -5.41, "screened hybrid": -5.43, "r²SCAN+rVV10": -5.56, "rev-vdW-DF2": -5.78, "r²SCAN+rVV10 with spin–orbit coupling": -5.54, "r²SCAN+rVV10 in VASP": -5.57}, "above_the_valence_band_eV": {"HSE06": 1.16, "screened hybrid": 1.62, "r²SCAN+rVV10": 0.78, "rev-vdW-DF2": 0.4, "r²SCAN+rVV10 with spin–orbit coupling": 0.75}, "below_the_conduction_band_eV": {"HSE06": 0.36, "screened hybrid": 0.74, "r²SCAN+rVV10": 0.33, "rev-vdW-DF2": 0.32, "r²SCAN+rVV10 with spin–orbit coupling": 0.33}, "notes_on_the_results": {"caution": ["A carrier spreads over the cell, so this is a shallow, band-like level whose depth is mostly set by the cell's size, above all in the screened hybrid. In r²SCAN+rVV10 it moves by +0.18 eV from Γ to the zone's boundary."]}}], "agreement_of_the_methods": "HSE06, r²SCAN+rVV10 and rev-vdW-DF2 disagree on the sign of the formation energy from the elements, and span 0.42 eV, or 191% of the largest. HSE06, screened hybrid, r²SCAN+rVV10 and rev-vdW-DF2 agree on its charge at mid-gap. From the vacuum, the 4 functionals' (+1/0) levels span 0.37 eV, or 24% of HSE06's gap.", "states": [{"charge": 1, "method": "HSE06", "net_spin_μB": 0, "structure": "One N lies 0.33 Å inwards and 0.54 Å sideways from a site of Se, with 2 H at 1.02 Å and 2 Sn at 2.27 Å. From it, that site's other neighbours are 1 Sn at 3.48 Å. One H lies 0.05 Å outwards and 0.42 Å sideways from a site of Se, with 1 N at 1.02 Å. One H lies 0.50 Å outwards and 1.11 Å sideways from a site of Se, with 1 N at 1.02 Å. The sheet bends by 0.1 Å across the cell.", "Bader_charges_e": ["N -1.28", "H +0.37", "H +0.40"], "one_electron_levels_in_the_gap_eV": {"HSE06": [], "r²SCAN+rVV10 with spin–orbit coupling": []}, "charge_correction_eV": 0.57, "nearest_atoms": ["N -0.11 -0.06 1.18", "H 0.72 0.41 1.54", "H -0.61 -0.35 2.02", "Sn 0.26 -1.97 0.02", "Sn -1.58 1.21 0.02", "Sn 2.53 1.46 -0.50", "Se -1.60 -3.11 1.58", "Se -3.50 0.17 1.58", "Se -1.63 -0.94 -1.58", "Se 4.09 0.30 1.36", "Se 2.31 3.39 1.36", "Se 2.17 -0.90 -1.60", "Se 0.31 2.33 -1.60", "Se -1.48 3.42 1.55", "Se 2.22 -2.99 1.55", "Sn -3.53 -2.04 0.01"]}, {"charge": 0, "method": "HSE06", "net_spin_μB": 1, "structure": "One N lies 0.33 Å inwards and 0.53 Å sideways from a site of Se, with 2 H at 1.02 Å and 2 Sn at 2.26 Å. From it, that site's other neighbours are 1 Sn at 3.47 Å. One H lies 0.42 Å sideways from a site of Se, with 1 N at 1.02 Å. One H lies 0.49 Å outwards and 1.11 Å sideways from a site of Se, with 1 N at 1.02 Å. The sheet bends by 0.1 Å across the cell.", "Bader_charges_e": ["N -1.28", "H +0.37", "H +0.39"], "electrons_spread_over_the_cell": 1, "one_electron_levels_in_the_gap_eV": {"HSE06": [], "r²SCAN+rVV10 with spin–orbit coupling": []}, "nearest_atoms": ["N -0.11 -0.06 1.17", "H 0.72 0.41 1.52", "H -0.61 -0.35 2.01", "Sn 0.26 -1.97 0.01", "Sn -1.58 1.21 0.01", "Sn 2.53 1.46 -0.50", "Se -1.60 -3.12 1.58", "Se -3.50 0.18 1.58", "Se -1.62 -0.94 -1.59", "Se 4.09 0.32 1.36", "Se 2.32 3.38 1.36", "Se 2.16 -0.90 -1.61", "Se 0.30 2.32 -1.61", "Se -1.50 3.40 1.55", "Se 2.20 -3.00 1.55", "Sn -3.53 -2.04 0.00"]}], "lowest_neutral_shapes_of_the_search": [{"method": "r²SCAN+rVV10, roughly, in the small cell", "above_the_lowest_eV": 0.0, "net_spin_μB": 1, "structure": "One N lies 0.39 Å inwards and 0.57 Å sideways from a site of Se, with 2 H at 1.02 Å and 2 Sn at 2.27 Å. From it, that site's other neighbours are 1 Sn at 3.26 Å. One H lies 0.38 Å sideways from a site of Se, with 1 N at 1.02 Å. One H lies 0.42 Å outwards and 1.18 Å sideways from a site of Se, with 1 N at 1.02 Å."}, {"method": "r²SCAN+rVV10, roughly, in the small cell", "above_the_lowest_eV": 0.09, "net_spin_μB": 1, "structure": "One N lies 0.35 Å inwards and 0.53 Å sideways from a site of Se, with 2 H at 1.02 Å and 2 Sn at 2.27 Å. From it, that site's other neighbours are 1 Sn at 3.44 Å. One H lies 0.44 Å sideways from a site of Se, with 1 N at 1.02 Å. One H lies 0.48 Å outwards and 1.10 Å sideways from a site of Se, with 1 N at 1.02 Å."}, {"method": "r²SCAN+rVV10, roughly, in the small cell", "above_the_lowest_eV": 1.03, "net_spin_μB": 1, "structure": "One N lies 0.77 Å inwards and 0.06 Å sideways from a site of Se, with 1 H at 1.02 Å and 3 Sn at 2.24 Å. One H lies 0.25 Å outwards and 0.08 Å sideways from a site of Se, with 1 N at 1.02 Å. One H lies 0.82 Å beyond the sheet's outer plane of atoms, leaning from its nearest atom, with 1 Se at 1.49 Å. Of the host's atoms, these have drawn apart: Se–Sn from 2.71 to 3.17 Å."}, {"method": "r²SCAN+rVV10, roughly, in the small cell", "above_the_lowest_eV": 1.22, "net_spin_μB": 1, "structure": "One N lies 0.82 Å inwards and 0.07 Å sideways from a site of Se, with 1 H at 1.03 Å and 3 Sn at 2.20, 2.26 and 2.30 Å. One H lies 0.20 Å outwards and 0.15 Å sideways from a site of Se, with 1 N at 1.03 Å. One H lies 0.96 Å beyond the sheet's outer plane of atoms, leaning from its nearest atom, with 1 Se at 1.48 Å. Of the host's atoms, these have drawn apart: Se–Sn from 2.71 to 3.35 Å."}], "run_times": ["r²SCAN+rVV10 single point in our DFT code (36 atoms): 18 s on 4 vCPUs (AMD EPYC).", "r²SCAN+rVV10 rough relaxations of the search, up to eight in turn, in our DFT code, 14 runs (38 atoms): 42 to 1,145 s each on 4 vCPUs (AMD EPYC 9755).", "relaxations with a learned potential, and not DFT (38 atoms): 7 s on one shared H100.", "r²SCAN+rVV10 single point in our DFT code, 4 runs (108 to 110 atoms): 64 to 300 s each on 16 vCPUs (AMD EPYC, AMD EPYC 9755).", "r²SCAN+rVV10 relaxation in our DFT code, 6 runs (110 atoms): 459 to 1,333 s each on 16 vCPUs (AMD EPYC 9755).", "HSE06 single point in our DFT code (108 atoms): 17 s on one H200.", "HSE06 relaxation in our DFT code, 4 runs (110 atoms): 25 to 48 s each on one H100.", "HSE06 search for a lower electronic state in our DFT code, 2 runs (110 atoms): 54 to 60 s each on one H100.", "r²SCAN+rVV10 search for a lower electronic state in our DFT code, 2 runs (110 atoms): 589 to 783 s each on 16 vCPUs (AMD EPYC 9755).", "screened hybrid single point in our DFT code (108 atoms): 58 s on one H200.", "screened hybrid single point with a search for a lower electronic state in our DFT code, 2 runs (110 atoms): 68 to 179 s each on one H100.", "rev-vdW-DF2 single point in our DFT code (108 atoms): 41 s on 16 vCPUs (AMD EPYC).", "rev-vdW-DF2 relaxation with a search for a lower electronic state in our DFT code, 2 runs (110 atoms): 265 to 722 s each on 16 vCPUs (AMD EPYC 9755).", "r²SCAN+rVV10 spin–orbit single point in our DFT code (108 atoms): 20 s on one H200.", "r²SCAN+rVV10 spin–orbit single point with a search for a lower electronic state in our DFT code, 2 runs (110 atoms): 16 to 58 s each on one H100."]}